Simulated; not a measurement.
{"material": "amorphous Al₅₀La₅₀ oxynitride with 49% N", "family": "amorphous high-κ oxides", "design": {"base": "Al", "second": "La", "second_percent": 50, "third": null, "third_percent": 0, "fourth": null, "fourth_percent": 0, "nitrogen": 49}, "nominal_atomic_percent": {"Al": 22.68, "La": 22.68, "N": 26.78, "O": 27.87}, "method": "One cell of this glass, which learned potentials quenched from the melt and DFT then relaxed. One cell's values scatter about the glass's. Springs kept the hot anions from pairing. So fast a quench leaves more disorder than a real glass has, and the composition may really crystallise or unmix. VASP then calculated the cells in r²SCAN+rVV10 at one k-point, without spin. A cell counts as relaxed if no force is over 0.15 eV/Å. A learned potential proposes how the ions follow a strain or a field, and directions in which it slides are pinned. That can leave one cell's modulus a fifth too high. The moduli are Voigt's averages, an upper bound. Neighbours are counted within 1.32 times the cation's usual distance to its three nearest anions, and their means are over the cations. The mean bond length averages each kind of bond's median. The formation energy is from the elements' crystals and molecules, whose runs had their own cutoff and k-meshes, with no correction. The electrons' responses are plain r²SCAN's. The spectrum is of independent electrons on a finer mesh, with the empty bands raised by HSE06's shift. Tauc's line is fitted where α is 30,000 to 200,000 per cm, and no gap is given where it ends well below the cells' lowest transitions. The index is at 633 nm, from ε∞ in a finite field, with that spectrum's dispersion.", "check_against_measurements": {"summary": "Against measurements on dense films and bulk glasses of oxides and oxynitrides, this method's mean error, and its root-mean-square error in a change, were: density 1% low and 5% (45 cases); Young's modulus 18% low and 21% (29 cases); index 1% high and 3% (34 cases); dielectric constant κ 3% low and 37% (76 cases); Tauc gap 13% low and 23% (31 cases, and 1 with no value). Over amorphous materials of all sorts, they were 1% high and 2% for 50 bond lengths, and 1% high and 13% for 53 coordination numbers. No formation energy or thermal conductivity was compared.", "properties": {"density": {"bar": "met", "least_change_taken_as_resolved": "12%"}, "Young's modulus": {"bar": "missed, with an error in a change of 21% (23% among films), against a bar of 11% and 64% for predicting no change", "least_change_taken_as_resolved": "26%"}, "refractive index": {"bar": "missed, with an error in a change of 4.1% among films, against a bar of 3.5% and 19% for predicting no change", "least_change_taken_as_resolved": "7%"}, "dielectric constant κ": {"bar": "missed, with an error in a change of 37% (45% among films), against a bar of 15% and 90% for predicting no change", "least_change_taken_as_resolved": "57%"}, "Tauc gap": {"bar": "missed, with an error in a change of 23%, against a bar of 9% and 39% for predicting no change", "least_change_taken_as_resolved": "26%"}, "mean bond length": {"bar": "missed, with an error in a change of 2.7% among films, against a bar of 2% and 22% for predicting no change", "least_change_taken_as_resolved": "4%"}, "mean coordination number": {"bar": "missed, with an error in a change of 13% (15% among films), against a bar of 10% and 69% for predicting no change", "least_change_taken_as_resolved": "17%"}}}, "known_limit": "In the comparison with measurements, five of nine films with much La or Zr had a calculated κ of 1.6 to 1.8 times the measured one, though two of LaLuO₃ had a third too little. So a rise in κ that comes from adding either may not be real.", "atoms_in_the_cell": {"Al": 22, "La": 22, "N": 26, "O": 27}, "density_g_per_cm3": 5.026, "youngs_modulus_gpa": 103.423, "mean_coordination": 5.023, "mean_bond_length_angstrom": 2.26, "formation_energy_ev_per_atom": -2.433, "bulk_modulus_gpa": 78.591, "shear_modulus_gpa": 40.378, "failures": [], "structure_from_the_learned_potential": {"cubic_cell_side_angstrom": 11.389, "positions_angstrom": {"Al": [[0.454, 0.395, 11.112], [1.013, 2.89, 9.704], [2.935, 4.245, 0.451], [7.795, 5.815, 2.464], [0.593, 2.78, 1.612], [10.643, 7.18, 1.813], [3.933, 3.526, 8.998], [2.853, 9.253, 0.108], [2.166, 8.661, 3.542], [3.076, 7.085, 5.427], [1.761, 5.198, 3.067], [7.797, 10.874, 4.511], [9.524, 3.886, 8.226], [11.274, 6.927, 4.901], [10.564, 9.683, 3.712], [5.075, 5.951, 7.463], [9.448, 1.248, 5.173], [9.747, 1.003, 9.244], [1.969, 6.968, 0.658], [4.485, 6.548, 10.457], [0.566, 10.312, 1.761], [10.063, 6.68, 7.828]], "La": [[1.769, 6.078, 8.74], [3.999, 9.201, 8.502], [8.017, 7.354, 5.389], [3.324, 1.072, 11.301], [3.35, 3.661, 5.919], [6.578, 11.353, 10.616], [4.75, 6.555, 2.624], [4.851, 10.359, 4.593], [6.291, 1.838, 7.695], [7.083, 4.028, 5.331], [8.045, 10.21, 7.692], [7.613, 7.089, 9.973], [1.646, 1.048, 3.911], [7.89, 8.938, 1.668], [0.343, 9.349, 6.864], [6.021, 3.771, 11.344], [1.196, 1.143, 7.499], [10.507, 4.053, 4.314], [10.698, 8.889, 10.487], [10.37, 4.869, 11.29], [5.563, 1.849, 2.809], [9.162, 1.244, 1.889]], "N": [[10.608, 2.683, 9.068], [4.928, 2.068, 9.79], [1.313, 3.402, 3.225], [8.932, 6.508, 1.192], [1.223, 10.102, 0.045], [1.015, 10.059, 3.558], [0.493, 0.887, 1.566], [10.516, 5.86, 6.208], [9.561, 11.145, 4.041], [2.767, 5.636, 1.593], [0.078, 7.764, 8.449], [7.954, 9.248, 10.715], [1.534, 1.122, 9.866], [1.258, 3.553, 0.042], [0.217, 6.903, 0.221], [3.889, 4.826, 10.333], [9.414, 5.472, 9.116], [6.65, 11.033, 3.109], [2.992, 7.65, 10.54], [3.404, 6.765, 7.168], [10.36, 9.12, 1.916], [3.849, 8.316, 4.239], [5.046, 4.084, 7.581], [2.139, 3.518, 8.291], [0.164, 6.252, 3.211], [7.935, 0.871, 9.031]], "O": [[7.94, 0.625, 5.959], [4.186, 10.257, 10.908], [5.775, 10.595, 8.149], [11.039, 1.856, 5.587], [2.326, 10.233, 7.388], [5.344, 2.629, 4.97], [8.655, 7.857, 7.711], [6.451, 4.634, 2.304], [10.45, 11.079, 8.107], [8.719, 2.454, 4.053], [2.792, 1.461, 5.875], [3.784, 0.399, 3.092], [6.197, 6.157, 6.091], [8.526, 5.389, 4.013], [6.956, 7.334, 3.075], [2.997, 5.595, 4.39], [10.111, 0.272, 10.849], [8.294, 3.352, 7.129], [4.129, 3.024, 1.121], [5.469, 6.954, 8.947], [7.06, 1.802, 0.816], [1.447, 7.792, 5.142], [2.551, 8.392, 1.741], [10.244, 3.262, 1.707], [5.778, 6.597, 0.268], [7.129, 9.528, 5.468], [10.251, 8.425, 4.913]]}}, "structure_relaxed_by_dft": {"cubic_cell_side_angstrom": 11.367, "positions_angstrom": {"Al": [[0.447, 0.402, 11.114], [1.017, 2.88, 9.7], [2.949, 4.241, 0.457], [7.787, 5.807, 2.444], [0.594, 2.778, 1.618], [10.623, 7.172, 1.79], [3.94, 3.526, 8.983], [2.848, 9.239, 0.118], [2.168, 8.659, 3.546], [3.076, 7.089, 5.434], [1.765, 5.186, 3.06], [7.776, 10.842, 4.481], [9.514, 3.845, 8.212], [11.262, 6.922, 4.862], [10.533, 9.665, 3.691], [5.063, 5.941, 7.446], [9.415, 1.237, 5.176], [9.71, 0.991, 9.249], [1.98, 6.96, 0.67], [4.491, 6.544, 10.444], [0.567, 10.29, 1.759], [10.052, 6.644, 7.795]], "La": [[1.755, 6.056, 8.772], [3.961, 9.193, 8.49], [7.991, 7.337, 5.369], [3.324, 1.07, 11.286], [3.322, 3.673, 5.922], [6.566, 0.009, 10.616], [4.748, 6.55, 2.643], [4.818, 10.368, 4.635], [6.225, 1.799, 7.644], [7.048, 4.02, 5.301], [8.011, 10.179, 7.688], [7.614, 7.069, 9.97], [1.626, 1.04, 3.919], [7.842, 8.961, 1.651], [0.292, 9.302, 6.845], [6.039, 3.781, 11.322], [1.207, 1.122, 7.503], [10.481, 4.047, 4.341], [10.669, 8.894, 10.444], [10.357, 4.864, 11.271], [5.549, 1.831, 2.798], [9.153, 1.229, 1.891]], "N": [[10.595, 2.655, 9.067], [4.928, 2.059, 9.777], [1.313, 3.393, 3.233], [8.921, 6.479, 1.156], [1.223, 10.09, 0.052], [1.002, 10.037, 3.549], [0.496, 0.888, 1.577], [10.533, 5.855, 6.173], [9.54, 11.126, 4.03], [2.785, 5.629, 1.598], [0.078, 7.742, 8.438], [7.951, 9.242, 10.645], [1.531, 1.118, 9.871], [1.27, 3.558, 0.049], [0.233, 6.894, 0.202], [3.888, 4.823, 10.316], [9.414, 5.443, 9.09], [6.67, 11.001, 3.041], [3.002, 7.64, 10.537], [3.387, 6.737, 7.174], [10.334, 9.107, 1.896], [3.85, 8.331, 4.258], [5.054, 4.076, 7.566], [2.144, 3.497, 8.294], [0.18, 6.246, 3.177], [7.898, 0.897, 9.014]], "O": [[7.9, 0.608, 5.935], [4.192, 10.236, 10.9], [5.705, 10.597, 8.029], [11.023, 1.807, 5.597], [2.287, 10.203, 7.366], [5.314, 2.612, 4.946], [8.659, 7.835, 7.685], [6.435, 4.624, 2.331], [10.403, 11.007, 8.147], [8.705, 2.449, 4.053], [2.793, 1.461, 5.88], [3.754, 0.384, 3.076], [6.134, 6.156, 6.034], [8.517, 5.387, 3.995], [6.958, 7.325, 3.048], [2.987, 5.595, 4.392], [10.079, 0.291, 10.863], [8.342, 3.335, 7.047], [4.136, 3.022, 1.124], [5.469, 6.928, 8.932], [7.067, 1.827, 0.812], [1.446, 7.783, 5.134], [2.569, 8.385, 1.75], [10.22, 3.254, 1.698], [5.781, 6.602, 0.28], [7.122, 9.495, 5.436], [10.212, 8.396, 4.867]]}}, "run_times": ["melt and quench on the learned potential PET-MAD-S 1.6 (with VASP's single points, to correct its pressure), 6 runs (97 atoms): 6,825 to 7,564 s each on 4 vCPUs (AMD EPYC).", "r²SCAN+rVV10 relaxation in VASP, 6 runs (97 atoms): 660 to 1,174 s each on 16 vCPUs (AMD EPYC).", "r²SCAN response to a field in VASP, 4 runs (97 atoms): 1,922 to 3,266 s each on 16 vCPUs (AMD EPYC).", "r²SCAN+rVV10 force constants in VASP, 4 runs (97 atoms): 885 to 1,158 s each on 16 vCPUs (AMD EPYC).", "r²SCAN+rVV10 elastic constants in VASP, 6 runs (97 atoms): 1,541 to 1,869 s each on 16 vCPUs (AMD EPYC).", "HSE06 levels in VASP, 4 runs (97 atoms): 228 to 655 s each on 16 vCPUs (AMD EPYC).", "r²SCAN optical spectrum in VASP, 4 runs (97 atoms): 795 to 1,279 s each on 16 vCPUs (AMD EPYC)."]}